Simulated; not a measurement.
{"formula": "Ba2CuO2F", "space_group": "R-3m", "property": "dielectric response", "method": {"name": "r²SCAN perturbation theory, at 0 K", "program": "dft", "known_error": "In our tests against measurements, in r²SCAN, electronic permittivities under 5, in transition metals' compounds, were typically 10% off (4 crystals), and static ones under 20 were 4% off (85, mostly measured at room temperature)."}, "notes": ["Our six compounds of Cu had electronic permittivities 15 to 38% too high.", "The indices and the reflectance, at normal incidence, hold well below the gap and above the vibrations, and the polarisability is by Clausius and Mossotti's relation. A single permittivity is a mean over directions, and the single index and the reflectance follow from the mean electronic permittivity. The principal indices are listed lowest first, and the birefringence is their spread.", "Tensors have x along a and y in the plane of a and b, and a Born tensor is that of the atom at its site's listed position, with a row for each direction of the field.", "The listed frequencies are harmonic, at Γ and transverse, with each degenerate set given once. Stability away from Γ wasn't calculated.", "The remaining notes are on the crystal's structure and ground state.", "r²SCAN binds monovalent Cu in oxides too weakly against divalent Cu and the metal, by about 0.1 eV for each Cu atom in our test against measurement. So it makes Cu₂O unstable against CuO and Cu, though the real one is stable.", "r²SCAN puts Cu's and Ag's filled d levels too high, so such a compound's gap is typically 0.8 to 1.5 eV too narrow, and can close."], "values": {"static_permittivity": 11.3, "electronic_permittivity": 3.49, "ionic_permittivity": 7.81, "refractive_index": 1.87, "principal_refractive_indices": [1.778, 1.913, 1.913], "birefringence": 0.136, "reflectance_below_the_gap": 0.092, "electronic_polarisability_Å3_per_formula_unit": 14.0, "static_permittivity_tensor": [[11.9, 0, 0], [0, 11.9, 0], [0, 0, 10.0]], "electronic_permittivity_tensor": [[3.66, 0, 0], [0, 3.66, 0], [0, 0, 3.16]], "born_charges_e": [{"site": "Ba", "mean": 2.69, "tensor": [[2.93, 0, 0], [0, 2.93, 0], [0, 0, 2.19]]}, {"site": "Cu", "mean": -0.01, "tensor": [[-0.66, 0, 0], [0, -0.66, 0], [0, 0, 1.28]]}, {"site": "O", "mean": -1.93, "tensor": [[-1.88, 0, 0], [0, -1.88, 0], [0, 0, -2.02]]}, {"site": "F", "mean": -1.5, "tensor": [[-1.44, 0, 0], [0, -1.44, 0], [0, 0, -1.62]]}], "infrared_active_frequencies_cm-1": [119, 127, 131, 205, 309, 641], "permittivity_that_each_adds": [3.66, 1.9, 0.71, 0.26, 1.16, 0.13], "other_optical_frequencies_cm-1": [49, 111, 270, 612], "highest_polar_longitudinal_frequency_cm-1": 683}, "structure": {"cell": {"a": 4.224, "c": 25.057}, "sites": [["Ba", "6c", 0, 0, 0.2329], ["Cu", "3a", 0, 0, 0], ["O", "6c", 0, 0, 0.0714], ["F", "3b", 0, 0, 0.5]], "relaxed_in": "r²SCAN", "starting_structure": "a calculated one, made by putting other elements into a structure from the Materials Project or the Crystallography Open Database and relaxing it with the learned potential PET-OMat"}, "ground_state": {"method": "r²SCAN", "program": "dft", "energy_above_hull_meV_per_atom": 23, "magnetic_order": "none"}, "notes_on_the_results": {"notes": ["Of the 7.81 that the ions add to the mean permittivity, 3.66 comes from the vibration at 119 cm⁻¹ (kinetic energy 50% Cu, 25% Ba and 24% F), 1.90 from that at 127 cm⁻¹ (39% Cu, 29% Ba, 21% O and 10% F) and 1.16 from that at 309 cm⁻¹ (91% O). The polar vibrations' mean frequency, weighted by what each adds and taken over inverse squares, is 134 cm⁻¹.", "The lowest optical vibration's kinetic energy is 91% Ba, and the highest one's 68% O and 31% Cu.", "The structure's symmetry forbids piezoelectricity."]}, "run_times": {"this_property": ["r²SCAN DFPT Γ-point phonons, permittivity and Born charges with their ground state (6 atoms, 196 k-points, further k-points of its own for the field's response): 26 s on 16 vCPUs (Intel Xeon)."]}}